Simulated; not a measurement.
{"formula": "Ba3(BO3)As", "space_group": "P6_3/mmc", "property": "surface energy and band edges", "of": {"face": "(1 0 -1 3)", "termination": "half a plane of As, with BaO3 at 0.91 Å beneath it as cut"}, "method": {"name": "r²SCAN on a slab", "program": "dft", "known_error": "In our r²SCAN tests on ten faces, ionisation energies were 0.8 eV too low on average and up to 1.7 (MgO and ZnO), and seven faces' affinities 0.4 eV off on average and up to 1.2; the surface energy is untested."}, "notes": ["The band edges are the crystal's own, and leave out the face's states in the gap.", "The cut leaves half of one plane on each side, and a face that ends in a whole plane can have very different values.", "The cut breaks 9.0 Ba–O (2.74 to 2.77 Å) and 7.2 Ba–As (3.48 to 3.50 Å) bonds per nm², for the two new faces together.", "The slab is bare and stoichiometric. A learned potential (PET-OMat) chose its cut and starting positions, from which r²SCAN relaxed it, with its middle held. A reconstruction may have been missed.", "The remaining notes are on the crystal's structure and ground state.", "The gap in r²SCAN is typically 20 to 30% too narrow, by our tests."], "caution": "Some of these results are doubtful; see the notes after them.", "structure": {"cell": {"a": 5.534, "c": 13.914}, "sites": [["Ba", "2b", 0, 0, 0.25], ["Ba", "4f", "1/3", "2/3", 0.6021], ["B", "2c", "1/3", "2/3", 0.25], ["As", "2a", 0, 0, 0], ["O", "6h", 0.4782, 0.9564, 0.25]], "relaxed_in": "r²SCAN", "starting_structure": "a measured one from the Crystallography Open Database", "slab": {"atoms": 192, "thickness_A": 20.0, "surface_cell": {"a": 11.07, "b": 20.2, "gamma": 82.1}}}, "values": {"surface_energy_J_per_m2": 0.79, "ionisation_energy_eV": 3.26, "electron_affinity_eV": 1.44, "gap_at_face_eV": 0.41, "filled_surface_states_above_valence_top_eV": 0.42, "empty_surface_states_below_conduction_bottom_eV": 0.99, "tensile_surface_stress_averaged_over_directions_N_per_m": 0.0, "outer_atoms_move_out_from_slab_middle_A": {"As": -0.41}}, "ground_state": {"method": "r²SCAN", "program": "dft", "energy_above_hull_meV_per_atom": 0, "magnetic_order": "none"}, "notes_on_the_results": {"notes": ["A calculation of the band edges in HSE06 failed.", "Another cut of this face, which the learned potential puts about as low or lower, wasn't calculated to the end or failed a check."]}, "run_times": {"this_property": ["The learned potential PET-OMat, first guess at the structure, which DFT may not use (16 atoms): 8 s on 4 vCPUs (AMD EPYC).", "The learned potential PET-OMat, screening and relaxations of candidate slabs, 4 runs (at most 128 atoms): from 71 s (1 face) to 13 min (13 faces) on 16 vCPUs (AMD EPYC), summing to 21 min.", "r²SCAN relaxation in a fixed cell, 6 runs (cell with vacuum): from 31 s (32 atoms, 6 k-points, 7 steps) to 8.0 min (192 atoms, 4 k-points, 8 steps) on 16 vCPUs, summing to 16 min.", "r²SCAN single point, 18 runs: from 10 s (16 atoms, 500 k-points) to 8.0 min (96 atoms, 30 k-points, cell with vacuum) on 16 vCPUs (AMD EPYC), summing to 31 min.", "r²SCAN single point, 6 runs: from 11 s (16 atoms, 32 k-points) to 80 s (32 atoms, 16 k-points, cell with vacuum) on 4 vCPUs (AMD EPYC), summing to 3.4 min.", "r²SCAN single point with band energies, 3 runs (cell with vacuum): from 71 s (64 atoms, 18 k-points, bands at 18 k-points) to 8.5 min (192 atoms, 6 k-points, bands at 10 k-points) on 16 vCPUs (AMD EPYC), summing to 14 min.", "r²SCAN single point with band energies (16 atoms, 32 k-points, bands at 1 k-point): 10 s on 4 vCPUs (AMD EPYC).", "HSE06 single point with band energies (16 atoms, 32 k-points, bands at 1 k-point): 30 s on 16 vCPUs (AMD EPYC).", "HSE06 single point (80 atoms, 2 k-points, cell with vacuum): 1.7 h on 32 vCPUs (Intel Xeon).", "HSE06 single point (32 atoms, 6 k-points, cell with vacuum): 9.5 min on 16 vCPUs (AMD EPYC).", "HSE06 single point, out of memory (128 atoms, 2 k-points, cell with vacuum): 22 s on 16 vCPUs (AMD EPYC).", "Together these used 80 vCPU-hours.", "These runs were for 6 cuts of its faces together."]}}